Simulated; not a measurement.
{"formula": "ScMg2Pd9", "space_group": "P4/mmm", "property": "Bader charges", "method": {"name": "r²SCAN, with Bader's analysis of the density", "program": "our DFT code", "known_error": "In our tests on over 100 crystals, our DFT code's and VASP's mean charges of an element differed by 0.01 e in the median, and by about 0.3 e at most, in perchlorates, where our DFT code's match a calculation with all the electrons."}, "notes": ["A Bader charge is not an oxidation state: in a salt it's usually smaller, and in an alloy it also counts how the atoms share the space.", "Our own script averages the atoms' charges, and gives any maximum of the density on a bond between two like atoms of a non-metal or metalloid to those atoms.", "Electrons between the atoms, as in an electride, count as an atom's unless the density has a maximum there."], "structure": {"cell": {"a": 3.951, "c": 11.818}, "sites": [["Sc", "1a", 0, 0, 0], ["Mg", "2g", 0, 0, 0.3356], ["Pd", "1c", 0.5, 0.5, 0], ["Pd", "2e", 0, 0.5, 0.5], ["Pd", "2h", 0.5, 0.5, 0.3335], ["Pd", "4i", 0, 0.5, 0.1683]], "relaxed_in": "r²SCAN", "starting_structure": "a calculated one from the Alexandria database"}, "values": {"mean_charges_e": {"Sc": 1.67, "Mg": 1.62, "Pd": -0.54}, "mean_basin_volumes_Å3": {"Sc": 9.8, "Mg": 5.4, "Pd": 18.2}}, "ground_state": {"method": "r²SCAN", "program": "our DFT code", "energy_above_hull_meV_per_atom": 10, "magnetic_order": "none"}, "run_times": {"this_property": ["Our DFT code, r²SCAN single point with Bader charges (12 atoms, 486 k-points): 35 s on 4 vCPUs (AMD EPYC)."]}}